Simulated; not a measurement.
{"reaction": "Sn(NMe2)4 + NH3 → Sn(NH2)(NMe2)3 + HNMe2", "what": "Exchange of NMe2 in tetrakis(dimethylamido)tin (TDMASn) with NH3, in the gas", "ligands": {"NMe2": "dimethylamido", "NH2": "amido"}, "about": "Each species is calculated as one uncharged molecule in vacuum, in its lowest form found, whatever its form in a real solid, liquid or vapour. Molecules are chosen to fill series, and some have never been made.", "series": ["Exchange of NMe2 in M(NMe2)4 with NH3, in the gas", "Exchange of X in Sn(NMe2)3X with NH3, in the gas", "Exchange of X in SnX4 with NH3, in the gas", "Exchange of NMe2 in Sn(NMe2)3Z with NH3, in the gas", "Exchange of NMe2 in Sn(NMe2)4 with a co-reactant, in the gas"], "method": {"program": "The DFT code, in Gaussian basis sets, with all electrons and scalar relativity (X2C).", "structures": "Shapes, conformers and spins were searched with the learned potential OrbMol-v2. The lowest few of each spin were then relaxed in PBE0-D3(BJ), which also gave the harmonic vibrations. That used x2c-TZVPPall on C and H, and the energies' basis on other atoms.", "energies": "Single points on those structures, each with a search for lower electronic states, in x2c-TZVPPall (quadruple zeta from K on) with added diffuse functions, and with no counterpoise correction. Open shells are unrestricted, and so is a singlet where that lowers it. Each species has the spin that is lowest in ωB97M-V, which is the main method. ωB97M(2) is a double hybrid.", "CCSD(T)": "On restricted Hartree–Fock orbitals, in x2c-TZVPPall, plus MP2's change on going to x2c-QZVPPall with added diffuse functions. Hf to Hg instead have cc-pwCVTZ-PP and cc-pwCVQZ-PP, with core potentials. The valence is correlated, with any shells just under it, and the rest is frozen. It isn't extrapolated to a complete basis.", "thermal_terms": "An ideal gas at 1 bar, of rigid rotors with PBE0-D3(BJ)'s unscaled harmonic vibrations. The entropy of modes under about 100 cm⁻¹ is damped by Grimme's formula. Only one conformer counts, so entropies and free energies of floppy molecules are rough. All the methods share these terms, and the spin–orbit shift.", "charges_and_bond_orders": "Intrinsic charges and spin populations come from the DFT code's own form of intrinsic atomic orbitals, and bond orders are Wiberg–Mayer indices in similar orbitals.", "spin_orbit_coupling": "Its shift is that of self-consistent two-component PBE0, in a triple-zeta basis with spin–orbit core potentials on heavy atoms. A light degenerate radical has its first-order lowering instead, and a free F, Cl or Br atom has its hydride's shift plus that lowering (an atom's from the DFT code's built-in PBE atom)."}, "check_against_measurements": "This reaction counts as unchecked, as the check had too few cases like it. On 30 measured exchange enthalpies (nearly all the mean, per ligand, of replacing all of a centre's halides, methyls or hydrides with HF or water), ωB97M-V is off by a mean of 5 kJ/mol (11%), and passes the marks that were set beforehand.", "check_of_the_search": "Of 139 random reactions that were searched again, with 2.5 times the effort and other random starts, 0 of 263 species and 2 of 32 saddles came out over 4 kJ/mol lower. The largest fall in a barrier was 41 kJ/mol (13%). The reaction enthalpies moved by a mean of 0.1 kJ/mol (0.04%). That leaves out 1 whose repeat hadn't ended.", "products_less_reactants": {"enthalpy_at_298_K_kJ_per_mol": {"ωB97M-V": 0.6, "PBE0-D3(BJ)": -0.3, "r²SCAN-D4": -0.8, "ωB97M(2)": 1.3, "CCSD(T)": 2.8}, "agreement": "The 5 values leave its sign open, as at least one is within 4 kJ/mol of zero. They span 4 kJ/mol.", "its_parts_kJ_per_mol": {"ωB97M-V electronic energy": -0.8, "spin–orbit shift": 0.0, "PBE0-D3(BJ) zero-point energy": 4.7, "heating to 298 K": -3.3}, "PBE0-D3(BJ)_entropy_at_298_K_J_per_mol_K": 41, "ωB97M-V_Gibbs_energy_at_1_bar_kJ_per_mol": {"298 K": -12, "500 K": -21, "700 K": -31}, "D3(BJ)_dispersion's_part_of_PBE0's_value_kJ_per_mol": 11.4}, "barrier": {"path": "One step, in the reactant's spin, in which one molecule of the co-reactant binds to the centre, and passes a hydrogen to the leaving ligand's donor atom. No other mechanism was searched, and one may be faster. Any complex of the two reactants isn't calculated here. Where a Lewis acid meets a base such as NH3 or H2O, the barrier from their complex can be higher by 100 kJ/mol or more.", "search": "It's the lowest found in 40 tries with the learned potential OrbMol-v2, refined in PBE0-D3(BJ). Only the potential's own saddle, which lies close by, was followed downhill to both sides.", "check_against_measurements": "This kind of step is unchecked, as the check had no such case. A check on 9 measured activation energies (of β-hydride elimination from alkyls of B, Al and Ga, and of the decay of SiH4, Si2H6 and GeH4) missed its marks, as only 5 gave a saddle in PBE0. With ωB97M-V added for such saddles, 9 of the same cases give one, and ωB97M-V is off by a mean of 10 kJ/mol (6.3%), and most on Si2H6, whose saddle lies under its products. Its changes between like molecules are 83% off, and too few are clear for a verdict.", "from_the_separate_reactants_to_the_saddle_without_tunnelling": {"enthalpy_at_298_K_kJ_per_mol": {"ωB97M-V": 36.4, "PBE0-D3(BJ)": 25.1, "r²SCAN-D4": 17.5, "ωB97M(2)": 38.1, "CCSD(T)": 39.0}, "agreement": "The 5 values agree on its sign. They span 22 kJ/mol, or 59% of ωB97M-V's.", "its_parts_kJ_per_mol": {"ωB97M-V electronic energy": 42.9, "spin–orbit shift": 0.2, "PBE0-D3(BJ) zero-point energy": -0.9, "heating to 298 K": -5.8}, "PBE0-D3(BJ)_entropy_at_298_K_J_per_mol_K": -151, "ωB97M-V_Gibbs_energy_at_1_bar_kJ_per_mol": {"298 K": 81, "500 K": 111, "700 K": 139}, "D3(BJ)_dispersion's_part_of_PBE0's_value_kJ_per_mol": -17.5}, "saddle_in_PBE0-D3(BJ)": {"imaginary_wavenumber_cm⁻¹": 1202, "breaking": [{"bond": "N–H", "length_Å": 1.309, "order": 0.43}, {"bond": "Sn–N", "length_Å": 2.203, "order": 0.49}], "forming": [{"bond": "N–H", "length_Å": 1.272, "order": 0.43}, {"bond": "Sn–N", "length_Å": 2.266, "order": 0.43}], "moving_hydrogen's_intrinsic_charge_e": 0.3, "centre's_intrinsic_charge_e": 1.48, "atoms_Å": "Sn 0.000 0.000 0.000; C 2.870 1.044 -0.148; N 1.498 1.363 0.139; C 1.359 2.559 0.923; H 2.936 0.105 -0.699; H 3.482 0.941 0.762; H 3.334 1.835 -0.756; H 1.763 3.435 0.393; H 0.310 2.764 1.145; H 1.891 2.495 1.885; C -1.908 -1.178 -2.238; N -0.816 -0.247 -2.031; C 0.106 -0.181 -3.145; H -2.575 -1.163 -1.373; H -2.489 -0.897 -3.125; H -1.565 -2.208 -2.379; H 0.849 0.599 -2.965; H -0.425 0.061 -4.073; H 0.642 -1.123 -3.301; C 2.028 -1.922 1.077; N 1.210 -1.662 -0.077; C 0.950 -2.851 -0.832; H 2.196 -1.007 1.651; H 3.016 -2.306 0.783; H 1.586 -2.664 1.762; H 1.890 -3.310 -1.175; H 0.358 -2.633 -1.719; H 0.414 -3.630 -0.260; C -1.281 -1.829 2.031; N -1.323 -0.508 1.462; C -1.866 0.462 2.374; H -0.832 -2.537 1.334; H -2.296 -2.183 2.259; H -0.705 -1.875 2.970; H -1.315 0.502 3.328; H -2.913 0.230 2.621; H -1.843 1.463 1.941; N -1.368 1.695 -0.624; H -1.272 0.875 -1.640; H -2.284 1.788 -0.208; H -0.961 2.613 -0.732"}}, "rates": {"method": "Transition-state theory for this one path, with no tunnelling or recrossing, for a free precursor molecule in 100 Pa of the co-reactant. It's capped where the step or its reverse would outrun the collisions of hard spheres 5 Å across. Where the two bind by over about 90 kJ/mol, most of the precursor can be held as their complex, and reacts more slowly than this. It's the forward rate alone, in the high-pressure limit, so a small molecule at a reactor's pressure can be far slower, and a surface far faster. The rates aren't checked against measurements, and an error of 10 kJ/mol changes one 8-fold at 300 °C. The methods share their entropies, whose error can be tenfold too, and isn't in the spread.", "200 °C": {"log10_of_the_rate_per_s": {"ωB97M-V": -1.8, "PBE0-D3(BJ)": -0.6, "r²SCAN-D4": 0.3, "ωB97M(2)": -2.0, "CCSD(T)": -2.1}, "spread_across_methods_in_powers_of_ten": 2.4, "in_ωB97M-V": {"set_by": "the saddle", "ΔH_kJ_per_mol": 37, "log10_of_the_prefactor_of_exp(−ΔH/RT)_per_s": 2.3}}, "300 °C": {"log10_of_the_rate_per_s": {"ωB97M-V": -1.0, "PBE0-D3(BJ)": 0.1, "r²SCAN-D4": 0.8, "ωB97M(2)": -1.1, "CCSD(T)": -1.2}, "spread_across_methods_in_powers_of_ten": 2.0, "in_ωB97M-V": {"set_by": "the saddle", "ΔH_kJ_per_mol": 38, "log10_of_the_prefactor_of_exp(−ΔH/RT)_per_s": 2.5}}, "400 °C": {"log10_of_the_rate_per_s": {"ωB97M-V": -0.3, "PBE0-D3(BJ)": 0.5, "r²SCAN-D4": 1.1, "ωB97M(2)": -0.5, "CCSD(T)": -0.5}, "spread_across_methods_in_powers_of_ten": 1.7, "in_ωB97M-V": {"set_by": "the saddle", "ΔH_kJ_per_mol": 39, "log10_of_the_prefactor_of_exp(−ΔH/RT)_per_s": 2.7}}}, "species": [{"species": "Sn(NMe2)4", "name": "tetrakis(dimethylamido)tin (TDMASn)", "formula": "C8H24N4Sn", "spin": "singlet", "starts_relaxed": {"by the learned potential": 32, "by DFT, until clearly higher": 2}, "in_PBE0-D3(BJ)": {"bonds_to_the_centre": [{"ligand": "NMe2", "count": 4, "distances_Å": {"Sn–N": 2.022}, "bond_order": 0.78, "relaxed_force_constant_N_per_m": 256, "ligand's_intrinsic_charge_e": -0.37}], "angles_degrees": {"N–Sn–N": [104, 105, 120]}, "centre's_charge_e": {"intrinsic": 1.48, "Bader": 2.17}, "dipole_moment_D": 0.0, "highest_filled_level_eV": -5.77, "orbital_gap_eV": 5.5, "zero_point_energy_kJ_per_mol": 857.6, "entropy_at_298_K_J_per_mol_K": 597, "strongest_harmonic_infrared_bands_[cm⁻¹,km/mol]": [[987, 449], [1232, 249], [2955, 856], [3007, 462], [3108, 113]], "atoms_Å": "Sn 0.000 0.000 0.000; C 2.194 2.009 -0.328; N 0.949 1.750 0.354; C 0.155 2.944 0.525; H 2.751 1.083 -0.484; H 2.825 2.681 0.270; H 2.054 2.486 -1.311; H -0.061 3.456 -0.426; H -0.799 2.711 1.002; H 0.681 3.663 1.167; C -2.097 0.410 -2.096; N -0.892 -0.321 -1.787; C -0.058 -0.526 -2.946; H -2.684 0.592 -1.194; H -1.898 1.386 -2.568; H -2.724 -0.163 -2.792; H 0.867 -1.038 -2.674; H 0.216 0.415 -3.449; H -0.578 -1.148 -3.686; C 2.402 -1.332 1.188; N 1.461 -1.395 0.096; C 1.142 -2.752 -0.280; H 2.588 -0.297 1.481; H 3.364 -1.772 0.890; H 2.060 -1.878 2.082; H 2.037 -3.266 -0.654; H 0.393 -2.770 -1.074; H 0.753 -3.350 0.560; C -2.501 -1.083 1.237; N -1.518 -0.032 1.337; C -1.237 0.332 2.705; H -2.659 -1.370 0.196; H -3.466 -0.744 1.639; H -2.220 -1.990 1.796; H -0.908 -0.522 3.318; H -2.136 0.745 3.183; H -0.458 1.095 2.752"}}, {"species": "NH3", "name": "ammonia", "formula": "H3N", "smiles": "N", "spin": "singlet"}, {"species": "Sn(NH2)(NMe2)3", "name": "amidotris(dimethylamido)tin", "formula": "C6H20N4Sn", "spin": "singlet", "starts_relaxed": {"by the learned potential": 32, "by DFT, until clearly higher": 2}, "in_PBE0-D3(BJ)": {"bonds_to_the_centre": [{"ligand": "NH2", "count": 1, "distances_Å": {"Sn–N": 2.03}, "bond_order": 0.82, "relaxed_force_constant_N_per_m": 256, "ligand's_intrinsic_charge_e": -0.38}, {"ligand": "NMe2", "count": 3, "distances_Å": {"Sn–N": 2.019}, "bond_order": 0.78, "relaxed_force_constant_N_per_m": 261, "ligand's_intrinsic_charge_e": -0.37}], "angles_degrees": {"N–Sn–N": [103, 104, 121, 122]}, "centre's_charge_e": {"intrinsic": 1.5, "Bader": 2.17}, "dipole_moment_D": 0.59, "highest_filled_level_eV": -5.75, "orbital_gap_eV": 5.24, "zero_point_energy_kJ_per_mol": 709.8, "entropy_at_298_K_J_per_mol_K": 559, "strongest_harmonic_infrared_bands_[cm⁻¹,km/mol]": [[547, 167], [991, 314], [1234, 193], [2954, 673], [3007, 356]], "atoms_Å": "Sn 0.000 0.000 0.000; N -0.988 1.769 0.130; H -1.475 1.883 1.010; H -1.666 1.892 -0.610; C 1.823 1.211 2.052; N 1.190 -0.015 1.632; C 2.002 -1.178 1.890; H 2.812 1.363 1.591; H 1.972 1.211 3.140; H 1.204 2.074 1.802; H 2.169 -1.297 2.969; H 1.507 -2.083 1.531; H 2.994 -1.125 1.413; C -1.464 -2.236 1.366; N -0.950 -1.778 0.099; C -1.745 -2.219 -1.020; H -0.859 -1.854 2.190; H -1.442 -3.333 1.415; H -2.507 -1.927 1.542; H -1.347 -1.825 -1.956; H -2.800 -1.910 -0.945; H -1.735 -3.315 -1.088; C 1.290 1.240 -2.410; N 0.774 0.008 -1.865; C 1.501 -1.150 -2.323; H 2.360 1.389 -2.195; H 1.177 1.253 -3.502; H 0.748 2.099 -2.011; H 2.578 -1.100 -2.094; H 1.106 -2.061 -1.868; H 1.408 -1.256 -3.412"}}, {"species": "HNMe2", "name": "dimethylamine", "formula": "C2H7N", "smiles": "CNC", "spin": "singlet"}], "run_times": ["search over shapes, conformers and spins, with the learned potential OrbMol-v2, 4 runs (4 to 37 atoms): 11 to 840 s each on 4 vCPUs (AMD EPYC).", "PBE0-D3(BJ) relaxations and vibrations, in the DFT code, 2 runs (31 to 37 atoms): 198 to 335 s each on 16 vCPUs (AMD EPYC).", "single points in four functionals, with PBE0's charges and bond orders, in the DFT code, 3 runs (31 to 41 atoms): 86 to 223 s each on 16 vCPUs (AMD EPYC).", "PBE0-D3(BJ) relaxations and vibrations, in the DFT code, 2 runs (4 to 10 atoms): 7 to 17 s each on 4 vCPUs (AMD EPYC).", "single points in four functionals, with PBE0's charges and bond orders, in the DFT code, 2 runs (4 to 10 atoms): 15 to 28 s each on 4 vCPUs (AMD EPYC).", "PBE0 single points without and with spin–orbit coupling, in the DFT code, 2 runs (37 to 41 atoms): 14 to 18 s each on 16 vCPUs (AMD EPYC).", "CCSD(T) in a triple-zeta basis, and MP2 in a quadruple-zeta one, in the DFT code, 3 runs (31 to 41 atoms): 59 to 103 s each on one H200.", "PBE0 single points without and with spin–orbit coupling, in the DFT code, 2 runs (4 to 10 atoms): 3 to 4 s each on 4 vCPUs (AMD EPYC).", "CCSD(T) in a triple-zeta basis, and MP2 in a quadruple-zeta one, in the DFT code (4 atoms): 3 s on 4 vCPUs (AMD EPYC).", "PBE0 single points without and with spin–orbit coupling, in the DFT code (31 atoms): 15 s on 8 vCPUs (AMD EPYC).", "CCSD(T) in a triple-zeta basis, and MP2 in a quadruple-zeta one, in the DFT code (10 atoms): 11 s on 8 vCPUs (AMD EPYC).", "search for the saddle point, with the learned potential OrbMol-v2 (41 atoms): 2,213 s on 4 vCPUs (AMD EPYC).", "PBE0-D3(BJ) saddle search and vibrations, in the DFT code (41 atoms): 359 s on 16 vCPUs (AMD EPYC)."]}